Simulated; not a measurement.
{"material": "amorphous SiO₂/largely crystalline HfO₂ with an oxide layer of 50% Dy and 50% V", "family": "dipole layers between amorphous silica and largely crystalline hafnia", "design": {"dopant": "Dy", "codopant": "V", "share": 50}, "added_cations_1e14_per_cm2": {"Dy": 3.63, "V": 3.63}, "method": "Learned potentials made this structure. NEP89 quenched the two films, and PET-MAD relaxed them, and then, with every mass set to 25 u, melted the middle of the stack at 5000 K, held it at 3200 K for 4.5 ps, cooled it to 1400 K in 9 ps and then to 100 K, and relaxed it. r²SCAN in our DFT code at 500 eV (PAW, Γ point, dipole correction) then relaxed it for up to 12 steps, towards 0.12 eV/Å. Atoms tagged 0 stayed where the potentials put them, and those tagged 2 moved as one body. The undoped stacks' and crystalline oxides' values were calculated beforehand in our DFT code, with the same PAW files. A threshold shift is the vacuum step of a blank, which is the same stack with a layer of HfO₂, less this stack's. The learned potential is poor for open 4f shells, so it melted Y in place of Dy, and only the DFT relaxation tells the two apart. There Dy is trivalent, with its 4f electrons held in the core, so their levels are left out of the gap.", "check_against_measurements": "This method missed its check: for six elements, differences between mean shifts were 0.32 V off, where 0.25 was allowed and predicting no change gives 0.44. That supports a large change's direction, and not its size. The other quantities are unchecked. Measured with Dy alone, in other stacks: about −0.25 V from a 1 nm cap, of which an unknown share reached the interface (Van Elshocht et al., Journal of Vacuum Science and Technology B 27, 209, 2009). No measured shift was compared for V.", "limits": "There is no silicon channel, gate metal or fixed charge, and the layer was put at the interface by hand. The potentials have no explicit long-range electrostatics. PET-MAD's energies favour large dipoles more than r²SCAN's do, so it probably exaggerates differences between layers. The slab's free faces can set its gap. The melt's height is fixed by an assumed volume for each oxide, which the added thickness mostly repeats.", "note": "This is one small glass. Its step scatters from glass to glass by 0.6 to 1.2 V, depending on the layer, so only the mean of many is a prediction. A state's shares are as our DFT code divides it among the atoms, and another division would give other shares.", "caution": "Some of these results are doubtful; see the notes after them.", "zero_of_the_shifts": "The blank only adds HfO₂ to HfO₂, which should shift nothing, yet its vacuum step lies 0.26 ± 0.05 V from that of the stack with no layer, for an unknown cause. So the zero of these shifts is unsure by about that much, and those from the blank were mostly more negative than the measured ones.", "threshold_shift_of_all_cells_V": {"mean": -0.297, "standard_error": 0.083, "cells": 126, "mean_from_the_stack_with_no_layer": -0.037}, "r2SCAN": {"vacuum_step_hafnia_less_silica_eV": -1.712, "slab_gap_eV": 2.212, "highest_filled_state_shares": {"Si": 0.0, "O": 0.95, "Hf": 0.05, "Dy": 0.0, "V": 0.0}, "lowest_empty_state_shares": {"Si": 0.0, "O": 0.28, "Hf": 0.01, "Dy": 0.01, "V": 0.7}, "threshold_shift_V": -0.69, "largest_force_left_eV_per_angstrom": 0.11, "dopants": {"Dy": {"effective_coordination_number": 5.2, "oxygen_bond_angstrom": 2.249, "share_of_its_oxygens_on_Si": 0.18, "share_of_its_oxygens_on_Hf": 0.59}, "V": {"effective_coordination_number": 3.82, "oxygen_bond_angstrom": 1.713, "share_of_its_oxygens_on_Si": 0.13, "share_of_its_oxygens_on_Hf": 0.4}}, "Si_O_Si_bridges": 45, "oxygens_on_one_Si": 6, "O_O_bonds": 0}, "structure_from_the_learned_potentials": {"cell_angstrom": [10.5, 10.5, 30.0], "elements": "Si O O O O O Si Si Si O O Si O O O O Si O Si O O Si Si O O O Si O O Si O O Si Si O Si O Si O O Si Si Si O O O O O Si O O O O O O O O O Si O O O Si O Si O Si O O O Si O Hf Hf Hf O O O O O O O O O O O O Hf Hf Hf O O Hf Hf Hf O Hf Hf O Hf Hf O O O O O Hf O O O Hf Hf O Hf O O O Hf O Hf O O O O O O O O Hf O O O O O O Hf Hf Hf O Hf O O O O O O Dy O O O Dy O O O O O O V O O O Dy V O V Dy V O", "tags": "111000101110100101011000000101000111100011001001010100101011011010010101222211222112211111121122212121211122111121112212211112222212212122211122111111111111111111111111", "positions_angstrom": [[10.026, 6.668, 10.843], [9.146, 5.504, 10.088], [3.874, 10.331, 9.838], [1.648, 9.165, 5.867], [3.771, 7.743, 5.489], [7.476, 1.032, 6.13], [4.212, 3.66, 12.8], [8.667, 5.42, 8.543], [9.811, 5.099, 13.12], [1.691, 10.35, 14.183], [6.872, 3.486, 10.885], [5.131, 8.196, 6.276], [0.543, 9.134, 12.27], [7.151, 5.95, 8.423], [3.136, 3.356, 7.432], [5.793, 4.139, 13.111], [9.757, 3.975, 6.521], [9.804, 6.749, 17.086], [4.71, 3.02, 7.404], [4.424, 2.644, 11.524], [1.884, 4.12, 9.777], [0.182, 9.459, 6.483], [2.316, 7.725, 6.185], [6.136, 0.165, 8.152], [9.752, 8.157, 6.146], [8.655, 4.036, 7.709], [6.038, 0.501, 6.592], [3.213, 9.141, 12.271], [9.465, 2.635, 5.716], [1.711, 4.83, 11.261], [4.958, 1.707, 6.466], [1.26, 6.576, 5.766], [10.224, 6.617, 6.331], [3.993, 9.016, 10.856], [5.044, 8.647, 16.018], [5.629, 2.527, 10.442], [9.665, 8.175, 10.356], [5.891, 5.716, 7.434], [1.317, 1.88, 8.734], [0.708, 3.971, 7.238], [5.542, 10.359, 9.644], [7.156, 3.463, 12.497], [0.189, 0.71, 8.893], [9.818, 6.382, 7.902], [8.443, 10.002, 11.892], [0.458, 9.828, 8.059], [9.933, 0.17, 5.767], [6.218, 1.032, 10.513], [9.016, 1.282, 6.483], [0.521, 4.314, 12.314], [6.062, 6.858, 6.26], [10.399, 0.309, 10.407], [9.345, 1.273, 8.104], [4.539, 5.926, 8.326], [3.515, 7.634, 10.15], [2.402, 7.455, 7.795], [9.571, 6.534, 12.395], [9.585, 5.311, 5.593], [1.859, 8.995, 13.199], [3.095, 4.724, 12.144], [4.741, 8.423, 7.847], [6.893, 10.223, 14.122], [9.86, 9.527, 11.249], [5.104, 2.772, 8.949], [7.98, 0.398, 13.171], [5.697, 9.625, 5.77], [1.774, 3.389, 8.303], [1.126, 6.309, 10.826], [5.662, 4.224, 6.835], [8.409, 4.296, 13.028], [3.788, 7.325, 8.602], [5.654, 9.023, 10.641], [4.453, 4.612, 24.071], [7.953, 9.865, 24.089], [6.203, 1.948, 22.974], [7.953, 0.833, 22.697], [8.069, 7.613, 18.925], [6.327, 4.697, 20.567], [6.205, 8.57, 24.458], [4.454, 3.359, 22.486], [7.957, 8.614, 22.504], [9.478, 0.387, 13.936], [0.977, 2.608, 18.554], [6.201, 5.759, 24.504], [6.2, 0.514, 24.51], [4.577, 2.427, 18.735], [1.037, 5.302, 18.948], [2.867, 6.224, 19.198], [4.341, 8.968, 20.337], [9.222, 8.866, 17.618], [6.154, 6.341, 17.075], [4.453, 0.832, 22.689], [6.63, 9.894, 16.054], [0.747, 8.933, 20.442], [4.453, 9.866, 24.086], [0.953, 0.833, 22.69], [0.953, 4.614, 24.077], [6.268, 6.205, 19.194], [4.456, 8.612, 22.503], [8.07, 3.483, 20.347], [7.952, 4.612, 24.075], [5.758, 1.114, 16.768], [2.703, 0.516, 24.507], [6.241, 2.165, 20.772], [6.305, 7.457, 20.858], [2.647, 7.492, 20.782], [2.705, 7.202, 22.983], [9.7, 3.32, 24.45], [9.562, 9.867, 19.806], [2.771, 4.72, 20.629], [4.534, 3.626, 20.378], [9.759, 6.24, 19.207], [9.706, 8.572, 24.46], [6.102, 0.932, 18.965], [0.562, 7.996, 18.727], [0.116, 9.898, 16.43], [7.954, 6.088, 22.691], [9.702, 1.951, 22.978], [7.441, 9.99, 18.136], [9.705, 7.203, 22.985], [2.705, 5.761, 24.504], [2.677, 2.244, 20.795], [9.712, 7.463, 20.914], [4.415, 6.133, 15.128], [2.663, 1.948, 16.776], [2.704, 3.32, 24.442], [0.949, 3.36, 22.492], [9.704, 0.515, 24.511], [2.703, 1.949, 22.973], [7.953, 3.36, 22.489], [2.438, 9.966, 20.299], [9.703, 5.76, 24.504], [0.955, 6.085, 22.69], [8.064, 8.442, 16.099], [0.954, 8.611, 22.503], [7.846, 8.932, 20.455], [0.953, 9.867, 24.085], [6.204, 7.203, 22.983], [6.202, 3.318, 24.444], [0.946, 3.652, 20.402], [4.442, 10.278, 18.794], [0.512, 2.027, 15.387], [4.455, 6.085, 22.686], [2.703, 8.573, 24.457], [1.779, 4.363, 16.364], [8.049, 5.104, 18.653], [1.168, 6.494, 15.778], [9.692, 4.76, 20.607], [7.501, 1.921, 12.91], [2.924, 6.82, 17.156], [4.681, 2.906, 16.169], [8.389, 1.112, 16.189], [9.998, 5.412, 14.694], [4.518, 5.057, 18.841], [9.729, 2.298, 20.86], [6.928, 3.631, 16.143], [1.784, 7.734, 14.162], [1.225, 2.89, 16.805], [3.8, 3.037, 14.217], [9.517, 3.552, 16.839], [4.589, 7.555, 18.98], [2.755, 1.135, 18.92], [0.275, 0.38, 15.032], [6.195, 10.036, 20.551], [8.128, 2.588, 16.893], [8.167, 5.63, 16.222], [4.609, 7.025, 16.445], [7.72, 2.321, 18.623]]}, "structure_after_r2SCAN": {"cell_angstrom": [10.5, 10.5, 30.0], "elements": "Si O O O O O Si Si Si O O Si O O O O Si O Si O O Si Si O O O Si O O Si O O Si Si O Si O Si O O Si Si Si O O O O O Si O O O O O O O O O Si O O O Si O Si O Si O O O Si O Hf Hf Hf O O O O O O O O O O O O Hf Hf Hf O O Hf Hf Hf O Hf Hf O Hf Hf O O O O O Hf O O O Hf Hf O Hf O O O Hf O Hf O O O O O O O O Hf O O O O O O Hf Hf Hf O Hf O O O O O O Dy O O O Dy O O O O O O V O O O Dy V O V Dy V O", "tags": "111000101110100101011000000101000111100011001001010100101011011010010101222211222112211111121122212121211122111121112212211112222212212122211122111111111111111111111111", "positions_angstrom": [[10.09, 6.707, 10.752], [9.176, 5.516, 10.078], [3.917, 10.386, 9.828], [1.648, 9.165, 5.867], [3.771, 7.743, 5.489], [7.476, 1.032, 6.13], [4.342, 3.827, 12.73], [8.667, 5.42, 8.543], [9.942, 5.202, 13.053], [1.771, 10.538, 13.996], [6.946, 3.591, 10.756], [5.131, 8.196, 6.276], [0.591, 9.122, 12.217], [7.151, 5.95, 8.423], [3.136, 3.356, 7.432], [5.935, 4.294, 12.988], [9.757, 3.975, 6.521], [9.943, 7.009, 16.889], [4.71, 3.02, 7.404], [4.538, 2.729, 11.53], [1.932, 4.132, 9.751], [0.182, 9.459, 6.483], [2.316, 7.725, 6.185], [6.136, 0.165, 8.152], [9.752, 8.157, 6.146], [8.655, 4.036, 7.709], [6.038, 0.501, 6.592], [3.284, 9.218, 12.231], [9.465, 2.635, 5.716], [1.808, 4.908, 11.19], [4.958, 1.707, 6.466], [1.26, 6.576, 5.766], [10.224, 6.617, 6.331], [4.044, 9.059, 10.821], [5.183, 8.944, 15.882], [5.702, 2.586, 10.415], [9.708, 8.208, 10.269], [5.891, 5.716, 7.434], [1.317, 1.88, 8.734], [0.708, 3.971, 7.238], [5.58, 10.413, 9.651], [7.284, 3.614, 12.36], [0.189, 0.71, 8.893], [9.818, 6.382, 7.902], [8.482, 10.012, 11.808], [0.458, 9.828, 8.059], [9.933, 0.17, 5.767], [6.279, 1.085, 10.505], [9.016, 1.282, 6.483], [0.648, 4.403, 12.269], [6.062, 6.858, 6.26], [10.455, 0.331, 10.412], [9.345, 1.273, 8.104], [4.539, 5.926, 8.326], [3.546, 7.674, 10.145], [2.402, 7.455, 7.795], [9.697, 6.626, 12.322], [9.585, 5.311, 5.593], [1.925, 9.113, 13.13], [3.222, 4.856, 12.023], [4.741, 8.423, 7.847], [6.952, 10.452, 13.971], [9.91, 9.528, 11.203], [5.104, 2.772, 8.949], [8.076, 0.534, 13.007], [5.697, 9.625, 5.77], [1.774, 3.389, 8.303], [1.189, 6.355, 10.702], [5.662, 4.224, 6.835], [8.526, 4.429, 12.95], [3.788, 7.325, 8.602], [5.698, 9.067, 10.62], [4.676, 4.897, 23.837], [8.176, 10.15, 23.855], [6.426, 2.233, 22.74], [8.176, 1.118, 22.463], [8.269, 7.857, 18.714], [6.542, 4.974, 20.347], [6.427, 8.855, 24.224], [4.677, 3.644, 22.252], [8.179, 8.899, 22.27], [9.581, 0.54, 13.748], [1.202, 2.859, 18.33], [6.424, 6.045, 24.27], [6.422, 0.799, 24.276], [4.77, 2.686, 18.499], [1.25, 5.559, 18.699], [3.093, 6.472, 18.979], [4.561, 9.223, 20.119], [9.402, 9.11, 17.389], [6.34, 6.596, 16.854], [4.676, 1.117, 22.455], [6.784, 10.135, 15.896], [0.971, 9.18, 20.199], [4.675, 10.152, 23.852], [1.175, 1.118, 22.456], [1.176, 4.899, 23.842], [6.483, 6.472, 18.977], [4.678, 8.897, 22.268], [8.288, 3.758, 20.118], [8.174, 4.897, 23.84], [5.996, 1.39, 16.599], [2.926, 0.801, 24.273], [6.443, 2.446, 20.544], [6.517, 7.74, 20.626], [2.862, 7.757, 20.554], [2.927, 7.487, 22.749], [9.922, 3.605, 24.215], [9.79, 10.121, 19.587], [2.988, 4.994, 20.401], [4.746, 3.888, 20.147], [9.967, 6.502, 18.988], [9.929, 8.858, 24.226], [6.316, 1.189, 18.775], [0.79, 8.234, 18.481], [0.298, 10.188, 16.275], [8.176, 6.373, 22.457], [9.925, 2.236, 22.744], [7.638, 10.23, 17.964], [9.927, 7.488, 22.75], [2.928, 6.046, 24.27], [2.905, 2.517, 20.558], [9.939, 7.728, 20.68], [4.707, 6.488, 14.801], [2.852, 2.109, 16.546], [2.927, 3.606, 24.208], [1.171, 3.645, 22.258], [9.927, 0.801, 24.277], [2.926, 2.234, 22.738], [8.175, 3.646, 22.255], [2.653, 10.222, 20.072], [9.926, 6.046, 24.27], [1.177, 6.37, 22.456], [8.245, 8.718, 15.879], [1.176, 8.896, 22.268], [8.062, 9.208, 20.222], [1.176, 10.152, 23.851], [6.426, 7.488, 22.748], [6.424, 3.603, 24.209], [1.162, 3.917, 20.162], [4.674, 10.537, 18.594], [0.671, 2.274, 15.145], [4.677, 6.37, 22.451], [2.926, 8.858, 24.222], [2.048, 4.549, 16.159], [8.255, 5.352, 18.415], [1.302, 6.642, 15.718], [9.906, 5.029, 20.376], [7.665, 2.066, 12.716], [3.177, 6.971, 16.916], [4.897, 3.177, 16.096], [8.612, 1.338, 15.984], [10.153, 5.547, 14.61], [4.741, 5.3, 18.608], [9.944, 2.574, 20.618], [7.14, 3.867, 15.963], [1.9, 7.911, 14.16], [1.444, 3.088, 16.574], [3.947, 3.289, 14.174], [9.74, 3.755, 16.663], [4.794, 7.808, 18.765], [2.962, 1.372, 18.701], [0.382, 0.623, 14.844], [6.417, 10.313, 20.363], [8.346, 2.812, 16.692], [8.32, 5.848, 16.035], [4.815, 7.276, 16.185], [7.942, 2.566, 18.419]]}, "notes_on_the_results": {"known_limit": "Where our DFT code holds a lanthanide's 4f shell in the core, it uses pslibrary's PAW files with an added f projector. That projector was set by agreement with VASP, so a repeat in VASP isn't wholly independent. "}, "run_times": ["melt and quench of 2 cells with the learned potential PET-MAD, 64 runs (168 atoms): 2,543 to 5,725 s each on 4 vCPUs (AMD EPYC, Intel Xeon).", "r²SCAN relaxation in our DFT code, 128 runs (168 atoms): 115 to 1,198 s each on 16 vCPUs (AMD EPYC, Intel Xeon).", "HSE06 single point in our DFT code, 4 runs (168 atoms): 693 to 1,513 s each on 16 vCPUs (AMD EPYC, Intel Xeon)."]}